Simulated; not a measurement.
{"material": "amorphous SiO₂/largely crystalline HfO₂ with an oxide layer of 75% Sr and 25% Ba", "family": "dipole layers between amorphous silica and largely crystalline hafnia", "design": {"dopant": "Ba", "codopant": "Sr", "share": 75}, "added_cations_1e14_per_cm2": {"Ba": 1.81, "Sr": 5.44}, "method": "Learned potentials made this structure. NEP89 quenched the two films, and PET-MAD relaxed them, and then, with every mass set to 25 u, melted the middle of the stack at 5000 K, held it at 3200 K for 4.5 ps, cooled it to 1400 K in 9 ps and then to 100 K, and relaxed it. r²SCAN at 500 eV (PAW, Γ point, dipole correction) then relaxed it for up to 12 steps, towards 0.12 eV/Å. Atoms tagged 0 stayed where the potentials put them, and those tagged 2 moved as one body. The undoped stacks' and crystalline oxides' values were calculated beforehand in the DFT code, with the same PAW files. A threshold shift is the vacuum step of a blank, which is the same stack with a layer of HfO₂, less this stack's.", "check_against_measurements": "This method missed its check: for six elements, differences between mean shifts were 0.32 V off, where 0.25 was allowed and predicting no change gives 0.44. That supports a large change's direction, and not its size. The other quantities are unchecked. No measured shift was compared for Ba. Measured with Sr alone, in other stacks: the most negative of five caps of unknown dose (Kirsch et al., Applied Physics Letters, 2008), whose shifts were 0.25 to 0.6 V in size (Sivasubramani et al., VLSI Symposium 2007).", "limits": "There is no silicon channel, gate metal or fixed charge, and the layer was put at the interface by hand. The potentials have no explicit long-range electrostatics. PET-MAD's energies favour large dipoles more than r²SCAN's do, so it probably exaggerates differences between layers. The slab's free faces can set its gap. The melt's height is fixed by an assumed volume for each oxide, which the added thickness mostly repeats.", "note": "This is one small glass. Its step scatters from glass to glass by 0.6 to 1.2 V, depending on the layer, so only the mean of many is a prediction. A state's shares are as the DFT code divides it among the atoms, and another division would give other shares.", "zero_of_the_shifts": "The blank only adds HfO₂ to HfO₂, which should shift nothing, yet its vacuum step lies 0.26 ± 0.05 V from that of the stack with no layer, for an unknown cause. So the zero of these shifts is unsure by about that much, and those from the blank were mostly more negative than the measured ones.", "threshold_shift_of_all_cells_V": {"mean": -1.08, "standard_error": 0.088, "cells": 127, "mean_from_the_stack_with_no_layer": -0.823}, "r2SCAN": {"vacuum_step_hafnia_less_silica_eV": -0.914, "slab_gap_eV": 4.206, "highest_filled_state_shares": {"Si": 0.04, "O": 0.94, "Hf": 0.0, "Sr": 0.0, "Ba": 0.02}, "lowest_empty_state_shares": {"Si": 0.01, "O": 0.41, "Hf": 0.57, "Sr": 0.01, "Ba": 0.0}, "threshold_shift_V": -0.327, "largest_force_left_eV_per_angstrom": 0.159, "dopants": {"Ba": {"effective_coordination_number": 6.2, "oxygen_bond_angstrom": 2.69, "share_of_its_oxygens_on_Si": 0.79, "share_of_its_oxygens_on_Hf": 0.43}, "Sr": {"effective_coordination_number": 5.61, "oxygen_bond_angstrom": 2.527, "share_of_its_oxygens_on_Si": 0.59, "share_of_its_oxygens_on_Hf": 0.56}}, "Si_O_Si_bridges": 40, "oxygens_on_one_Si": 16, "O_O_bonds": 0}, "structure_from_the_learned_potentials": {"cell_angstrom": [10.5, 10.5, 29.0], "elements": "Si Si O O O O Si Si O Si Si Si O O Si O O O O O Si Si Si O Si Si O O Si Si O Si O O O O O Si Si O O O O O O O O O O O Si O Si O O O Si O O O Si O O O O O O O O Si Si O O O O O Hf Hf Hf O O O Hf O O O O O Hf O Hf O Hf O O O O Hf O O Hf O Hf Hf Hf O O Hf Hf O Hf O O O O O Hf O O O O O Hf Hf Hf O Hf O Hf O O O O O O Hf O O O O O Hf O Hf Sr O Sr O Sr Sr O O Ba Sr O Ba O O O Sr", "tags": "1110111010001000001010101001111100010000111001100100101001011110011001011121111112121222212121211222122211121122221211122121211222111122222211211111111111111111", "positions_angstrom": [[4.453, 0.454, 16.796], [8.164, 1.163, 9.153], [1.858, 5.661, 9.513], [2.651, 1.291, 7.118], [2.455, 8.123, 14.385], [9.041, 9.392, 15.131], [2.371, 9.571, 15.045], [8.625, 1.405, 6.008], [10.182, 9.672, 12.834], [2.862, 2.906, 7.048], [1.826, 6.92, 8.401], [10.411, 3.842, 5.959], [5.95, 7.657, 18.143], [6.499, 3.457, 7.282], [7.624, 4.631, 7.326], [4.256, 3.054, 6.127], [7.015, 5.874, 6.502], [8.949, 10.359, 5.586], [0.699, 1.507, 11.988], [7.37, 8.236, 5.46], [7.301, 4.968, 15.366], [3.783, 0.12, 7.155], [2.272, 4.058, 9.765], [3.461, 9.398, 6.124], [0.465, 0.554, 13.264], [7.291, 8.768, 8.666], [8.755, 1.414, 7.652], [10.108, 1.405, 14.34], [8.96, 5.959, 12.779], [7.424, 4.244, 10.294], [1.371, 9.576, 16.352], [4.628, 4.48, 11.83], [2.096, 7.242, 5.255], [6.136, 8.044, 7.776], [7.091, 1.838, 5.522], [8.211, 5.33, 16.701], [9.135, 4.276, 6.871], [0.604, 6.722, 5.742], [6.324, 7.329, 6.313], [3.176, 3.6, 8.507], [8.403, 5.215, 14.15], [9.282, 2.423, 16.628], [7.599, 2.546, 10.026], [7.843, 4.937, 8.889], [9.776, 2.42, 5.376], [7.393, 8.039, 10.056], [1.637, 8.292, 9.24], [1.421, 3.504, 6.542], [3.222, 7.095, 7.578], [8.305, 5.005, 11.527], [3.409, 7.758, 6.1], [8.639, 8.682, 7.707], [8.72, 9.213, 13.524], [4.869, 7.239, 5.591], [3.299, 9.027, 11.089], [10.0, 7.893, 5.477], [8.78, 8.806, 6.059], [9.575, 0.957, 9.986], [7.026, 10.352, 8.914], [5.872, 4.452, 10.71], [0.594, 1.454, 10.369], [8.474, 7.57, 13.042], [1.016, 2.985, 9.884], [5.224, 0.85, 6.931], [3.758, 9.966, 8.616], [7.452, 10.073, 13.057], [3.203, 4.017, 11.077], [0.204, 5.249, 5.122], [0.657, 6.54, 7.36], [2.633, 9.552, 9.747], [5.748, 2.313, 6.41], [6.9, 3.414, 15.291], [5.007, 3.404, 12.974], [5.977, 2.29, 20.119], [7.792, 2.398, 23.873], [5.957, 5.851, 15.352], [7.19, 6.002, 18.401], [4.689, 4.052, 19.682], [4.616, 7.62, 19.745], [8.627, 0.2, 17.882], [3.907, 9.818, 15.73], [2.542, 5.902, 23.866], [9.91, 7.574, 19.76], [10.233, 2.4, 23.816], [8.514, 7.71, 18.157], [7.794, 5.896, 23.868], [2.535, 9.401, 23.87], [10.187, 7.653, 21.859], [8.938, 7.65, 23.446], [0.66, 4.166, 18.196], [6.351, 9.397, 22.345], [2.093, 5.751, 16.333], [8.939, 0.647, 23.448], [0.791, 5.907, 20.197], [7.464, 4.144, 22.056], [3.277, 0.594, 17.958], [3.263, 4.021, 18.088], [3.685, 0.649, 23.446], [4.937, 0.648, 21.861], [7.466, 0.645, 22.06], [2.08, 5.806, 18.33], [4.938, 7.647, 21.859], [3.685, 7.65, 23.443], [3.688, 4.15, 23.447], [9.757, 0.687, 19.768], [6.078, 9.428, 20.197], [8.744, 9.385, 20.081], [1.102, 5.902, 22.34], [7.359, 9.295, 18.577], [6.097, 6.009, 20.218], [6.352, 5.896, 22.344], [7.465, 7.649, 22.058], [4.937, 4.148, 21.863], [10.189, 0.649, 21.86], [1.445, 2.095, 16.425], [10.234, 5.902, 23.813], [10.2, 0.805, 16.361], [0.72, 7.597, 18.231], [4.322, 5.982, 12.348], [2.215, 7.653, 22.051], [2.216, 0.652, 22.054], [3.5, 9.425, 19.927], [6.35, 2.395, 22.346], [1.958, 2.436, 18.358], [1.099, 9.402, 22.34], [0.815, 2.398, 20.186], [4.675, 0.663, 19.803], [10.229, 9.402, 23.815], [1.102, 2.401, 22.342], [2.54, 2.401, 23.871], [8.765, 5.697, 19.655], [0.795, 9.295, 20.183], [8.795, 2.449, 19.613], [3.479, 2.291, 19.857], [4.976, 9.397, 23.813], [8.938, 4.146, 23.443], [4.982, 2.397, 23.819], [4.984, 5.901, 23.819], [7.787, 9.398, 23.878], [2.216, 4.151, 22.056], [3.58, 5.847, 19.823], [9.967, 4.058, 19.817], [10.188, 4.147, 21.857], [1.961, 9.313, 18.515], [0.169, 3.929, 15.539], [3.229, 7.69, 18.125], [4.178, 7.252, 15.935], [5.977, 4.396, 18.174], [7.043, 2.009, 13.352], [7.156, 2.34, 17.566], [0.671, 0.59, 18.339], [1.906, 0.198, 13.976], [5.796, 8.247, 11.783], [2.093, 7.09, 12.109], [0.047, 5.927, 12.912], [10.279, 7.319, 15.798], [5.682, 0.045, 17.865], [1.647, 0.352, 9.847], [4.944, 1.753, 16.084], [4.354, 3.845, 15.312]]}, "structure_after_r2SCAN": {"cell_angstrom": [10.5, 10.5, 29.0], "elements": "Si Si O O O O Si Si O Si Si Si O O Si O O O O O Si Si Si O Si Si O O Si Si O Si O O O O O Si Si O O O O O O O O O O O Si O Si O O O Si O O O Si O O O O O O O O Si Si O O O O O Hf Hf Hf O O O Hf O O O O O Hf O Hf O Hf O O O O Hf O O Hf O Hf Hf Hf O O Hf Hf O Hf O O O O O Hf O O O O O Hf Hf Hf O Hf O Hf O O O O O O Hf O O O O O Hf O Hf Sr O Sr O Sr Sr O O Ba Sr O Ba O O O Sr", "tags": "1110111010001000001010101001111100010000111001100100101001011110011001011121111112121222212121211222122211121122221211122121211222111122222211211111111111111111", "positions_angstrom": [[4.406, -0.343, 16.313], [8.138, 1.127, 9.121], [1.817, 5.622, 9.453], [2.651, 1.291, 7.118], [2.234, 7.419, 14.036], [9.162, 8.837, 14.81], [2.24, 8.87, 14.675], [8.625, 1.405, 6.008], [9.983, 9.336, 12.391], [2.862, 2.906, 7.048], [1.826, 6.92, 8.401], [10.411, 3.842, 5.959], [5.786, 6.821, 17.717], [6.499, 3.457, 7.282], [7.624, 4.631, 7.326], [4.256, 3.054, 6.127], [7.015, 5.874, 6.502], [8.949, 10.359, 5.586], [0.729, 1.254, 11.922], [7.37, 8.236, 5.46], [7.426, 4.235, 15.129], [3.783, 0.12, 7.155], [2.226, 4.024, 9.738], [3.461, 9.398, 6.124], [0.363, 0.092, 12.987], [7.291, 8.768, 8.666], [8.755, 1.414, 7.652], [10.021, 0.834, 14.123], [8.939, 5.585, 12.587], [7.313, 4.102, 10.2], [1.295, 8.809, 16.0], [4.568, 4.301, 11.878], [2.096, 7.242, 5.255], [6.136, 8.044, 7.776], [7.091, 1.838, 5.522], [8.381, 4.285, 16.467], [9.135, 4.276, 6.871], [0.604, 6.722, 5.742], [6.324, 7.329, 6.313], [3.176, 3.6, 8.507], [8.439, 4.825, 13.974], [9.302, 1.579, 16.511], [7.461, 2.455, 9.888], [7.843, 4.937, 8.889], [9.776, 2.42, 5.376], [7.449, 8.018, 10.031], [1.626, 8.263, 9.25], [1.421, 3.504, 6.542], [3.222, 7.095, 7.578], [8.245, 4.703, 11.403], [3.409, 7.758, 6.1], [8.639, 8.682, 7.707], [8.663, 8.76, 13.251], [4.869, 7.239, 5.591], [3.312, 8.935, 11.05], [10.0, 7.893, 5.477], [8.78, 8.806, 6.059], [9.541, 0.952, 9.966], [7.026, 10.352, 8.914], [5.773, 4.35, 10.7], [0.581, 1.374, 10.315], [8.398, 7.148, 12.816], [1.01, 2.923, 9.885], [5.224, 0.85, 6.931], [3.758, 9.966, 8.616], [7.29, 9.538, 12.982], [3.1, 4.12, 11.079], [0.204, 5.249, 5.122], [0.657, 6.54, 7.36], [2.64, 9.518, 9.735], [5.748, 2.313, 6.41], [6.965, 2.739, 14.83], [4.763, 3.067, 12.874], [5.803, 1.385, 19.641], [7.559, 1.468, 23.4], [6.167, 5.173, 15.548], [6.986, 5.123, 17.842], [4.544, 3.161, 19.233], [4.448, 6.742, 19.266], [8.518, -0.703, 17.471], [3.82, 9.051, 15.232], [2.309, 4.972, 23.393], [9.712, 6.64, 19.284], [10.001, 1.47, 23.343], [8.347, 6.825, 17.659], [7.561, 4.966, 23.395], [2.302, 8.471, 23.397], [9.954, 6.723, 21.386], [8.706, 6.72, 22.972], [0.581, 3.304, 17.785], [6.119, 8.467, 21.872], [2.113, 4.865, 15.889], [8.706, -0.283, 22.975], [0.584, 4.998, 19.74], [7.232, 3.214, 21.583], [3.244, -0.192, 17.473], [3.155, 3.109, 17.666], [3.453, -0.281, 22.973], [4.705, -0.282, 21.388], [7.234, -0.285, 21.586], [1.953, 4.936, 17.892], [4.705, 6.717, 21.386], [3.453, 6.72, 22.97], [3.455, 3.22, 22.974], [9.58, -0.21, 19.321], [5.873, 8.53, 19.733], [8.549, 8.459, 19.649], [0.869, 4.972, 21.866], [7.211, 8.401, 18.142], [5.896, 5.069, 19.701], [6.119, 4.966, 21.871], [7.233, 6.719, 21.584], [4.705, 3.218, 21.39], [9.956, -0.281, 21.387], [1.416, 1.228, 16.042], [10.002, 4.972, 23.34], [10.115, -0.045, 16.024], [0.59, 6.684, 17.781], [4.402, 5.745, 12.598], [1.983, 6.723, 21.578], [1.984, -0.278, 21.581], [3.316, 8.558, 19.458], [6.118, 1.465, 21.873], [1.808, 1.551, 17.971], [0.866, 8.472, 21.867], [0.595, 1.501, 19.737], [4.515, -0.216, 19.329], [9.997, 8.472, 23.342], [0.87, 1.471, 21.869], [2.308, 1.471, 23.398], [8.554, 4.803, 19.178], [0.594, 8.356, 19.725], [8.588, 1.538, 19.244], [3.295, 1.393, 19.474], [4.744, 8.467, 23.34], [8.706, 3.216, 22.97], [4.75, 1.467, 23.346], [4.752, 4.971, 23.346], [7.554, 8.468, 23.405], [1.984, 3.221, 21.583], [3.395, 4.964, 19.366], [9.756, 3.168, 19.327], [9.956, 3.217, 21.384], [1.805, 8.412, 18.096], [0.078, 3.064, 15.241], [3.104, 6.823, 17.631], [4.089, 6.462, 15.34], [5.802, 3.446, 17.678], [6.323, 1.239, 13.211], [7.106, 1.461, 17.16], [0.591, -0.305, 17.97], [1.761, -0.493, 13.629], [5.724, 7.874, 11.638], [2.014, 6.733, 11.804], [0.022, 5.602, 12.64], [10.298, 6.56, 15.331], [5.617, -0.789, 17.359], [1.632, 0.3, 9.744], [4.945, 0.906, 15.502], [4.282, 3.181, 15.407]]}, "run_times": ["melt and quench of 2 cells with the learned potential PET-MAD, 64 runs (160 atoms): 2,636 to 7,212 s each on 4 vCPUs (AMD EPYC, Intel Xeon).", "r²SCAN relaxation, 127 runs (160 atoms): 93 to 1,221 s each on 16 vCPUs (AMD EPYC, Intel Xeon).", "HSE06 single point, 4 runs (160 atoms): 686 to 1,504 s each on 16 vCPUs (AMD EPYC, Intel Xeon)."]}